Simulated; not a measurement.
{"formula": "LiSc2SbO6", "space_group": "R3", "property": "spin–orbit splittings at the band edges", "method": {"name": "r²SCAN with spin–orbit coupling", "program": "dft", "known_error": "In our tests on 11 semiconductors with no atom heavier than tellurium, r²SCAN's split-off energies were typically 5% under the measured ones (in Carrier and Wei, arXiv:cond-mat/0403409), while its gaps are usually too narrow, and its spin splittings have had only one test against measurement (Sakano et al., arXiv:1205.3005)."}, "notes": ["The bands, and so the gap, were made self-consistent with spin–orbit coupling, with no atom moved.", "Coordinates of k are in the reciprocal axes of the conventional cell.", "The remaining notes are on the crystal's structure and ground state.", "The gap in r²SCAN is typically 20 to 30% too narrow, by our tests."], "structure": {"cell": {"a": 5.279, "c": 14.368}, "sites": [["Li", "3a", 0, 0, 0], ["Sc", "3a", 0, 0, 0.2277], ["Sc", "3a", 0, 0, 0.7328], ["Sb", "3a", 0, 0, 0.5299], ["O", "9b", 0.0024, 0.3533, 0.7974], ["O", "9b", 0.0493, 0.6766, 0.289]], "relaxed_in": "r²SCAN", "starting_structure": "a calculated one from the Alexandria database"}, "values": {"r²SCAN_gap_without_the_coupling_eV": 4.54, "r²SCAN_gap_with_the_coupling_eV": 4.54, "valence_top_at": "near k = (0.38, 0.15, 0.41)", "conduction_bottom_at": "Γ", "valence_spin_splitting_meV": 3, "conduction_spin_splitting_meV": 0, "conduction_spin_splitting_coefficient_α_eV_Å": "under 0.05"}, "ground_state": {"method": "r²SCAN", "program": "dft", "energy_above_hull_meV_per_atom": 42, "magnetic_order": "none"}, "notes_on_the_results": {"notes": ["Without the coupling, neither edge is a threefold level that lies clear of the other bands, so no split-off energy is given.", "Spins at the valence edge: the band's two branches lie 3.2 meV apart. The edge lies 0.193 Å⁻¹ from the zone-boundary point k = (0.5, 0, 0.5), where time reversal makes them meet, and 4.7 meV higher than the band there. That is more than the splitting, so the edge has been moved by something else, and no linear coefficient describes it.", "Spins at the conduction edge: the band's two branches lie within 1 meV of each other. Near Γ they have no splitting that is linear in k, or one with a coefficient under 0.05 eV Å. The fit gives about 0.007, which is too small to be resolved here."]}, "run_times": {"this_property": ["r²SCAN+SOC single point with band energies (10 atoms, 98 k-points, with a search for the band edges over many further k-points): 8 s on 16 vCPUs (AMD EPYC)."]}}